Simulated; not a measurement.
{"formula": "Y4HfCo5", "space_group": "P4/mmm", "property": "magnetic ground state among collinear orders", "method": {"name": "r²SCAN", "program": "dft", "known_error": "On metals of V to Ni other than oxides and halides in our tests, it told rightly whether a magnet has a net moment or is an antiferromagnet in 82 of 96, made strong magnets' net moments 14% too large on average, and gave moments to 13 of 22 that have no magnetic order. Its competing phases and elements may have used any of our builds. Put on one zero, their energies agreed within 0.13 meV per atom in nine of ten, but about one magnetic run in fifty ended in another state."}, "notes": ["The moments are spins alone, and a site's is that within a sphere whose radius is about 0.4 of its atom's shortest bond.", "A label such as Y1 counts that element's sites, in the structure's order.", "The values with spin–orbit coupling rest on a further run, with no atom moved and the spins started along c. All the others leave it out.", "r²SCAN puts the magnetic metals Cr, Fe and Co too low in energy beside many of their compounds, so one that has been made can seem unstable, most of all where that element is among its competing phases.", "Plain r²SCAN's moments in the antiferromagnetic metals that we tested were about right where the measured ones are large, but 1 to 2 μB too high where those are about 2 μB or less. Plain r²SCAN also gives moments, small or large, to many metals that have no magnetic order."], "caution": "Some of these results are doubtful; see the notes after them.", "values": {"magnetic_order": "antiferromagnetic", "kind_of_order_is_decided_in_this_method": true, "net_moment_μB_per_formula_unit": 0.0, "site_moments_μB": {"Y1": [0.25, -0.25], "Y2": [0.3, -0.3], "Co1": [1.29, -1.29], "Co2": [1.42, -1.42], "Co3": [1.32, -1.32]}, "with_spin_orbit": {"sizes_of_spin_moments_μB": {"Y": 0.27, "Co": {"from": 1.3, "to": 1.42}}}, "without_it_on_the_same_k_points": {"sizes_of_spin_moments_μB": {"Y": 0.27, "Co": {"from": 1.31, "to": 1.42}}}, "list_of_orders": [{"order": "the ground state's order (spins opposed in all of the Co2–Co2 pairs at 2.85 Å, none of the Co1–Co1 pairs at 3.32 Å, none of the Co1–Co3 pairs at 3.44 Å and none of the Co2–Co3 pairs at 3.54 Å)", "energy_meV_per_magnetic_atom": -6.3}, {"order": "parallel spins", "energy_meV_per_magnetic_atom": 0}, {"order": "spins opposed in none of the Co2–Co2 pairs at 2.85 Å, none of the Co1–Co1 pairs at 3.32 Å, all of the Co1–Co3 pairs at 3.44 Å and none of the Co2–Co3 pairs at 3.54 Å", "energy_meV_per_magnetic_atom": 8.2}]}, "structure": {"cell": {"a": 3.324, "c": 16.817}, "sites": [["Y", "2g", 0, 0, 0.1962], ["Y", "2g", 0, 0, 0.3986], ["Hf", "1a", 0, 0, 0], ["Co", "1d", 0.5, 0.5, 0.5], ["Co", "2h", 0.5, 0.5, 0.0835], ["Co", "2h", 0.5, 0.5, 0.2956]], "relaxed_in": "r²SCAN", "starting_structure": "a guess, made by putting other elements into a known structure and scaling its cell"}, "ground_state": {"method": "r²SCAN", "program": "dft", "energy_above_hull_meV_per_atom": 30}, "notes_on_the_results": {"notes": ["By their coarse meshes of k-points, the list's energies can be several meV off.", "Spins are opposed in all of the Co2–Co2 pairs at 2.81 Å and in none of the Co1–Co1 pairs at 3.32 Å.", "This is the lowest state found from 27 collinear starts. The list's distances and energies, per Co, are from rougher runs with fewer k-points, on the structure relaxed from parallel spins. With the two compared states relaxed and with the full k-points, this state lies 5.5 meV per Co below parallel spins. The list leaves out further states, from +11.7 up."]}}